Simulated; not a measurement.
{"formula": "LuVO4", "space_group": "I4_1/amd", "property": "band gap", "method": {"name": "HSE06, without phonons or spin–orbit coupling, but for the values that name the coupling", "program": "dft", "known_error": "In our tests on 35 oxides of early transition metals to which it gave over 4 eV, HSE06's gap was always wider than the measured one, mostly an edge of absorption, by 1.0 eV on average."}, "values": {"band_gap_eV": 4.48, "gap_type": "direct", "valence_top_at": "Γ", "conduction_bottom_at": "Γ", "least_direct_gap_eV": 4.48, "band_gap_with_spin_orbit_eV": 4.48}, "measured": ["The measured optical gap is 3.76 eV, at an unstated temperature, by optical absorption, on a single crystal, taken here to be of the form with space group I4_1/amd (Panchal et al., arXiv:1201.5248, 2012).", "A measured optical gap includes the effect of vibrations, which usually narrow it, by as much as 1 eV in the widest gaps. The exciton's binding lowers it too, and only some calculations include that. It can lie above a calculated one where the gap is indirect or forbidden, or where it is read from a Tauc plot, which depends on the kind of transition that is assumed.", "Measured: band gap 3.76 eV (optical absorption).", "Measured: band gap 3.87 eV (luminescence excitation spectra).", "Measured: band gap 3.8 eV (single crystal)."], "structure": {"origin_choice": 2, "cell": {"a": 7.017, "c": 6.214}, "sites": [["Lu", "4a", 0, 0.75, 0.125], ["V", "4b", 0, 0.25, 0.375], ["O", "16h", 0, 0.0632, 0.1995]], "relaxed_in": "r²SCAN", "starting_structure": "a measured one from the Crystallography Open Database"}, "ground_state": {"method": "r²SCAN", "program": "dft", "energy_above_hull_meV_per_atom": 0, "band_gap_eV": 3.32, "magnetic_order": "none"}, "notes_on_the_results": {"notes": ["Spin–orbit coupling doesn't change the gap in r²SCAN on this structure, and so is taken not to change HSE06's."]}, "run_times": {"this_property": ["HSE06 single point (12 atoms, 32 k-points): 17 s on 16 vCPUs (Intel Xeon).", "r²SCAN+SOC single point with band energies (12 atoms, 4×4×4 k-mesh, with a search for the band edges): 64 s on 16 vCPUs (AMD EPYC).", "Together these used 22 vCPU-minutes.", "Of these, the runs added for a study of the band edges with spin–orbit coupling used 17 vCPU-minutes."]}}